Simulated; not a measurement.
{"formula": "CeAc(BO3)2", "space_group": "C2/c", "property": "orbital make-up of the electronic states", "method": {"name": "r²SCAN+U (U = 1 eV on Ce), with Löwdin's projections of the states", "program": "dft", "known_error": "We haven't tested it with a U on an f shell, and without a U another choice of orbitals often changes a share by 10 to 60% of itself, and typically moves a centre by 0.1 eV, or by 0.3 for an early metal's d and 0.7 for a metal's p."}, "notes": ["The DFT code projects the states on free atoms' orbitals, made orthogonal by Löwdin's method, and our own script averages over energy, so counts and shares are approximate.", "A shell's centre is the mean energy of the middle 80% of its filled states, over all its element's atoms, and its marks are the means around their 10% and 90% points. Its count includes its share of the bonds, so a formally empty shell has one too.", "What a shell has below the lowest energy that is counted, as in the 2s bands of N, O and F, is left out, so its count can be short.", "Energies are from the valence-band top, and states are counted down to −12 eV. A shell may have gaps between its marks, so its centre is a mean and needn't be a level. Weight in a distant band can pull a mark far out, and the centre too.", "The U lowers the filled states of the shell that it acts on and raises the empty ones, so these figures depend on its size.", "The shares of the highest filled and the lowest empty state are means over any states that are degenerate with them. Those within 0.3 eV can differ, since a flatter band nearby can outweigh that state.", "The rest of the states lies in shells that aren't named, such as most elements' outer s, or in no orbital, as between the atoms. Most metals' empty p shells aren't projected on, so their neighbours' counts and shares take in part of that weight.", "The d shells of Ce and Ac are wide enough to take in part of the neighbours' states, so their weight in the filled states can be too high.", "The f shell of Ac is empty in the free atom, so its count is mixed in from other states, and its weight in the filled states depends much on the projection.", "These states are calculated without spin–orbit coupling, which would split Ce 4f.", "The remaining notes are on the crystal's structure and ground state.", "In our tests on UO₂, CeO₂ and CeF₃, the gap in r²SCAN+U was about 1 to 3 eV too narrow (against the measured gaps in Chen and Kaltsoyannis, J. Phys. Chem. C 126, 11426, 2022; Lukens et al., Chemical Science, 2023; and Itoh et al., Journal of Luminescence, 2009).", "r²SCAN+U can choose the wrong magnetic order, or give one to a crystal that really has none."], "caution": "The crystal's structure or ground state is in some doubt; see the notes after the results.", "structure": {"cell": {"a": 8.55, "b": 9.913, "c": 6.736, "beta": 110.18}, "sites": [["Ce", "4e", 0, 0.0977, 0.25], ["Ac", "4e", 0, 0.6513, 0.25], ["B", "8f", 0.2429, 0.3845, 0.216], ["O", "8f", 0.1026, 0.118, 0.6269], ["O", "8f", 0.1591, 0.2658, 0.1499], ["O", "8f", 0.1862, 0.4971, 0.6098]], "relaxed_in": "r²SCAN+U (U = 1 eV on Ce)", "starting_structure": "a calculated one from the Alexandria database"}, "values": {"filled_shells": {"Ce 5d": {"electrons_per_atom": 1.1, "centre_eV": -5.6, "lower_mark_eV": -8.0, "upper_mark_eV": -3.5}, "Ce 4f": {"electrons_per_atom": 1.2, "centre_eV": -0.35, "lower_mark_eV": -4.0, "upper_mark_eV": 0.0}, "Ac 6d": {"electrons_per_atom": 1.0, "centre_eV": -5.28, "lower_mark_eV": -7.5, "upper_mark_eV": -3.5}, "Ac 5f": {"electrons_per_atom": 0.4, "centre_eV": -4.8, "lower_mark_eV": -7.5, "upper_mark_eV": -3.1}, "B 2p": {"electrons_per_atom": 1.0, "centre_eV": -6.63, "lower_mark_eV": -7.3, "upper_mark_eV": -5.7}, "O 2p": {"electrons_per_atom": 4.8, "centre_eV": -4.95, "lower_mark_eV": -7.6, "upper_mark_eV": -3.2}}, "shares_within_0.3_eV_of_the_valence_band_top_percent": {"Ce 4f": 98, "O 2p": 1}, "shares_within_0.3_eV_of_the_conduction_band_bottom_percent": {"Ce 4f": 95, "O 2p": 2, "Ce 5d": 2, "B 2p": 1, "the rest": 1}, "shares_of_the_highest_filled_state_percent": {"Ce 4f": 99, "O 2p": 1}, "shares_of_the_lowest_empty_state_percent": {"Ce 4f": 92, "Ce 5d": 2, "B 2p": 2, "O 2p": 2, "Ac 6d": 1, "Ac 5f": 1, "the rest": 1}, "other_spins_edge_below_the_valence_band_top_eV": 2.5, "other_spins_edge_above_the_conduction_band_bottom_eV": 0.71, "top_and_bottom_have_opposite_spins": false}, "ground_state": {"method": "r²SCAN+U", "program": "dft", "energy_above_hull_meV_per_atom": 21, "magnetic_order": "ferromagnetic", "kind_of_order_is_decided_in_this_method": false}, "notes_on_the_results": {"notes": ["The remaining notes are on the crystal's structure and ground state.", "The magnetic order is undecided, since the lowest states are too close to rank with confidence.", "The gap depends on the order: in r²SCAN+U and on the same k-points, another state, with opposed spins and no net moment, has a gap that is 0.12 eV wider.", "The electrons with a U may settle in several states, and this is the lowest that a search found in this cell."]}, "run_times": {"this_property": ["r²SCAN+U single point with density of states (20 atoms, 4×4×4 k-mesh, 9×9×9 k-mesh for the density of states, spin-polarised): 50 s on 16 vCPUs (AMD EPYC)."]}}